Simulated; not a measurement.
{"formula": "MgV2O2F6", "space_group": "C2", "property": "magnetic ordering temperature, exchange couplings and magnons", "method": {"name": "r²SCAN+U (U = 1 eV on V) fit to collinear orders' energies, with a classical Monte Carlo", "program": "The DFT code and UppASD 6.0.2", "known_error": "On oxides and fluorides with a U it was mostly too low, and came within a quarter of the measured ordering temperature for 7 of 9 in our first test but only 1 of 11 in a second, where it gave 0.1 to 2 times the measured one, and it was far too high for a ferromagnetic iodide."}, "notes": ["These values belong to the calculated collinear order, which may well not be the real one, and another order would have others.", "The couplings are from the energies of collinear orders, with the relaxed crystal held. 16 runs were made, in cells of up to 22 atoms. The k-meshes have 32 to 64 points.", "The Curie–Weiss temperature is much rougher than an ordering temperature, and can have the wrong sign where couplings compete.", "A coupling's neighbours are the number of such pairs that an atom of its first site has, on average.", "With the same couplings, quantum spins S would have mean-field and Curie–Weiss temperatures (S + 1)/S times as large as these classical ones.", "With a U the couplings and magnons may still be too strong. Classical spins order too low, which can hide that in the temperature.", "The remaining notes are on the crystal's structure and ground state.", "In our tests on five chlorides and bromides, the gap in r²SCAN with a U was up to 1.5 eV too narrow. We have tested no fluoride, whose gap may be several eV too narrow.", "r²SCAN+U can choose the wrong magnetic order, or give one to a crystal that really has none.", "A U can give moments to a compound with one d electron that really has none, as it does the metal SrVO₃, and VO₂, whose ions really pair."], "caution": "Some of these results are doubtful; see the notes after them.", "structure": {"cell": {"a": 13.63, "b": 4.707, "c": 4.58, "beta": 108.3}, "sites": [["Mg", "2a", 0, 0, 0], ["V", "4c", 0.1963, 0.0792, 0.6752], ["O", "4c", 0.205, 0.3414, 0.4476], ["F", "4c", 0.0895, 0.2065, 0.8344], ["F", "4c", 0.0888, 0.8666, 0.3802], ["F", "4c", 0.2023, 0.745, 0.9653]], "relaxed_in": "r²SCAN+U (U = 1 eV on V)", "starting_structure": "a calculated one from the Materials Project"}, "values": {"curie_temperature_K": 47, "mean_field_temperature_K": 182, "curie_weiss_temperature_K": 181, "model_keeps_the_order": true, "magnon_bandwidth_meV": 175, "mean_spins_with_what_they_induce_μB": {"V": 1.0}, "chief_couplings": [{"pair": "V–V", "distance_Å": 3.43, "neighbours": 2, "J_meV": 20.7}, {"pair": "V–V", "distance_Å": 3.71, "neighbours": 2, "J_meV": 1.1}, {"pair": "V–V", "distance_Å": 4.58, "neighbours": 2, "J_meV": 0.48}, {"pair": "V–V", "distance_Å": 4.71, "neighbours": 2, "J_meV": 1.0}, {"pair": "V–V", "distance_Å": 5.08, "neighbours": 1, "J_meV": -0.02}, {"pair": "V–V", "distance_Å": 6.57, "neighbours": 2, "J_meV": 0.18}, {"pair": "V–V", "distance_Å": 6.79, "neighbours": 1, "J_meV": 0.0}]}, "ground_state": {"method": "r²SCAN+U", "program": "dft", "energy_above_hull_meV_per_atom": 88, "magnetic_order": "ferromagnetic", "kind_of_order_is_decided_in_this_method": false}, "notes_on_the_results": {"notes": ["They are fitted to E = −Σ J e·e over pairs of unit vectors, so a positive J favours parallel spins. There are 7 couplings, out to 6.8 Å, which take in those of longer bonds. The fit has no separate term for one bond within that reach, at 6.57 Å, so its coupling is either missing or taken in by others. The fit misses the energies by 0.00 meV per spin, where those energies span 44 meV per spin.", "All of one atom's couplings add up to: V +46.9 meV.", "This order isn't quite stable in the model, but cooling it in UppASD finds nothing that is lower by a thousandth of its energy.", "In one direction its order has next to no stiffness, since its layers or chains are hardly coupled or since couplings cancel, and a lone layer or chain of such spins never quite orders. So the Monte Carlo's figure is only an estimate: the temperature at which the order spreads across the finite sample that was simulated, or across one of its layers. Whether and where the real crystal orders would depend on its anisotropy and on quantum fluctuations, which are left out.", "The magnons are from linear spin-wave theory without anisotropy, and some spins twist almost freely, at least in one direction, so no stiffness is given for the long waves.", "The remaining notes are on the crystal's structure and ground state.", "Another structure of this formula, one from the Materials Project in space group P1, lies 25 meV per atom below the crystal.", "The magnetic order is undecided, since the lowest states are too close to rank with confidence."]}, "run_times": {"this_property": ["r²SCAN+U single point, 11 runs (spin-polarised): from 26 s (11 atoms, 64 k-points) to 53 s (22 atoms, 32 k-points) on 4 vCPUs (Intel Xeon), summing to 7.5 min.", "r²SCAN+U single point, 5 runs (22 atoms, spin-polarised): from 7 s to 24 s (both of those: 36 k-points) on 16 vCPUs, summing to 81 s.", "UppASD, classical Heisenberg Monte Carlo temperature scan with the model's ground state and spin waves (2 spins and 12 couplings per cell, supercells of some thousands of spins): 27 s on 16 vCPUs (Intel Xeon).", "Together these used 59 vCPU-minutes."]}}